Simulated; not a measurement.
{"formula": "Hf4InAl", "space_group": "C2/m", "property": "Bader charges", "method": {"name": "r²SCAN, with Bader's analysis of the density", "program": "our DFT code", "known_error": "In our tests on over 100 crystals, our DFT code's and VASP's mean charges of an element differed by 0.01 e in the median, and by about 0.3 e at most, in perchlorates, where our DFT code's match a calculation with all the electrons."}, "notes": ["A Bader charge is not an oxidation state: in a salt it's usually smaller, and in an alloy it also counts how the atoms share the space.", "Our own script averages the atoms' charges, and gives any maximum of the density on a bond between two like atoms of a non-metal or metalloid to those atoms.", "Electrons between the atoms, as in an electride, count as an atom's unless the density has a maximum there.", "The values leave out spin–orbit coupling."], "values": {"mean_charges_e": {"Hf": 0.46, "In": -1.01, "Al": -0.81}, "mean_basin_volumes_Å3": {"Hf": 19.8, "In": 24.6, "Al": 21.1}}, "structure": {"cell": {"a": 10.557, "b": 3.222, "c": 7.933, "beta": 112.03}, "sites": [["Hf", "4i", 0.3358, 0, 0.1754], ["Hf", "4i", 0.3387, 0, 0.6622], ["In", "2a", 0, 0, 0], ["Al", "2c", 0, 0, 0.5]], "relaxed_in": "r²SCAN", "starting_structure": "a calculated one from the Alexandria database"}, "ground_state": {"method": "r²SCAN", "program": "our DFT code", "energy_above_hull_meV_per_atom": 51, "magnetic_order": "none"}, "run_times": {"this_property": ["Our DFT code, r²SCAN single point with Bader charges (6 atoms, 735 k-points): 49 s on 4 vCPUs (Intel Xeon)."]}}